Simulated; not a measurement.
{"formula": "CaTiPt2Al", "space_group": "I-4m2", "property": "Bader charges", "method": {"name": "r²SCAN, with Bader's analysis of the density", "program": "our DFT code", "known_error": "In our tests on over 100 crystals, our DFT code's and VASP's mean charges of an element differed by 0.01 e in the median, and by about 0.3 e at most, in perchlorates, where our DFT code's match a calculation with all the electrons."}, "notes": ["A Bader charge is not an oxidation state: in a salt it's usually smaller, and in an alloy it also counts how the atoms share the space.", "Our own script averages the atoms' charges, and gives any maximum of the density on a bond between two like atoms of a non-metal or metalloid to those atoms.", "Electrons between the atoms, as in an electride, count as an atom's unless the density has a maximum there.", "The values leave out spin–orbit coupling."], "structure": {"cell": {"a": 4.12, "c": 11.347}, "sites": [["Ca", "2a", 0, 0, 0], ["Ti", "2c", 0, 0.5, 0.25], ["Pt", "4e", 0, 0, 0.3825], ["Al", "2d", 0, 0.5, 0.75]], "relaxed_in": "r²SCAN", "starting_structure": "a calculated one from the Alexandria database"}, "values": {"mean_charges_e": {"Ca": 1.44, "Ti": 1.45, "Pt": -2.35, "Al": 1.82}, "mean_basin_volumes_Å3": {"Ca": 13.6, "Ti": 10.9, "Pt": 32.1, "Al": 7.6}}, "ground_state": {"method": "r²SCAN", "program": "our DFT code", "energy_above_hull_meV_per_atom": 29, "magnetic_order": "none"}, "run_times": {"this_property": ["Our DFT code, r²SCAN single point with Bader charges (5 atoms, 864 k-points): 18 s on 4 vCPUs (AMD EPYC)."]}}